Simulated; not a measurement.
{"formula": "SrTiO3", "space_group": "Imma", "property": "point defect", "of": {"defect": "O vacancy", "site": ["O", "8g", 0.25, 0.5115, 0.25]}, "method": {"name": "HSE06 supercell at one k-point, with the atoms held where r²SCAN left them after a search in PBEsol, and corrected for its size", "program": "VASP 6.6.1, with our DFT code for the band gap and the permittivities, and pydefect 0.10.1 for the correction", "known_error": "Seven anion vacancies' levels were 0.5 eV from measured ones on average."}, "notes": ["A shallow level's depth isn't the hybrid's own, since the model takes its mass and permittivity from the study in r²SCAN. In such a compound of Ti, HSE06's gap may be too wide as well as too narrow, and the levels' depths err with it.", "The remaining notes are on the crystal's structure and ground state.", "The gap in r²SCAN is typically 20 to 30% too narrow, by our tests."], "caution": "Some of these results are doubtful; see the notes after them.", "structure": {"cell": {"a": 5.522, "b": 7.805, "c": 5.53}, "sites": [["Sr", "4e", 0, 0.25, 0.5003], ["Ti", "4a", 0, 0, 0], ["O", "4e", 0, 0.25, 0.0228], ["O", "8g", 0.25, 0.5115, 0.25]], "relaxed_in": "r²SCAN", "starting_structure": "a calculated one from the Open Quantum Materials Database"}, "values": {"host_band_gap_eV": 3.38, "stable_charges": [2, 1, 0], "further_charges_may_be_stable": true, "transition_levels": [{"charges": "+2/+1", "above_valence_band_eV": 3.38, "below_conduction_band_eV": 0.0, "kind": "shallow donor"}, {"charges": "+1/0", "above_valence_band_eV": 3.38, "below_conduction_band_eV": 0.0, "kind": "shallow donor"}]}, "ground_state": {"method": "r²SCAN", "program": "our DFT code", "energy_above_hull_meV_per_atom": 0, "magnetic_order": "none"}, "notes_on_the_results": {"notes": ["By its imaginary polar vibration the perfect crystal would distort at 0 K, and these numbers are for the undistorted form.", "Charges from +2 to 0 were calculated, in a supercell of 60 atoms whose images lie 9.6 Å apart. There, at one mean-value k-point, away from Γ, VASP relaxed seven defect structures with PBEsol, and then, with r²SCAN, the best at each charge that the defect held. A relaxation stops, often at its first step in the second functional, once it is predicted to gain under 4 meV more in the first or 8 meV in the second, and that gain is counted. One that runs out of steps may have up to 50 meV left. The size correction (after Kumagai and Oba) uses a static permittivity taken as over 200. In our DFT code's perturbation theory with r²SCAN a polar vibration is imaginary, at 91i cm⁻¹, so the crystal has no static permittivity of its own, and that vibration is taken as real and very soft. Of two sites it is on the one that is lowest at a charge of +2, by 0.11 eV in PBEsol. Its other charges were started only there, and on another site its levels may differ.", "VASP then ran HSE06 on two of the defect's structures and on the perfect cell, with the atoms held. Those are the states that were stable in r²SCAN or might become so, and the hybrid hasn't tested any other charge. The valence-band top is the perfect cell's highest level, moved by r²SCAN's step from its k-point to the true top, and the gap of 3.4 eV is HSE06's by our DFT code.", "As the Fermi level rises through the gap, the defect's charge goes from +2 to +1, then 0. (+2/+1) is shallow: no deeper state of its electron was found, and a hydrogen-like model with a calculated band mass of 0.85 free-electron masses binds it by under 0.01 eV. (+1/0) is shallow: no deeper state of its electron was found, and a hydrogen-like model with a calculated band mass of 0.85 free-electron masses binds it by under 0.01 eV. No negative state was found to be stable in the gap.", "Counting from the valence-band top, the study from r²SCAN's energies, in the same gap, has (+2/+1) shallow, under 0.01 eV from the conduction-band bottom by a hydrogen-like model; (+1/0) shallow, under 0.01 eV from the conduction-band bottom by a hydrogen-like model.", "At a charge of +2, its 2 nearest Ti (at first 1.96 Å away) move about 0.15 Å outwards.", "In HSE06 some of the charge is in a band at a charge of +1, so that state is left out.", "No run was made at a negative charge, since the search stops where PBEsol shows no level of the defect's own for more electrons, so such a state isn't ruled out.", "These further numbers aren't settled. A state at a charge of +1 isn't counted, since some of the charge is in a band. If it is counted, then by HSE06's own states, at +2 and +1, (+2/+1) lies 0.18 eV inside the conduction band. The energy of so spread an electron depends on the cell. At its one k-point, the perfect crystal's lowest empty level lies 0.35 eV above the conduction-band bottom, and the electron gains up to 0.18 eV by exchange with itself.", "The remaining notes are on the crystal's structure and ground state.", "The crystal's relaxation began in space group Pnma with 20 atoms in the primitive cell, and ended within 0.03 Å of the higher symmetry of space group Imma."]}, "run_times": {"this_property": ["Our DFT code, r²SCAN single point, 2 runs (10 atoms): 5 s (4×4×4 k-mesh) and 11 s (300 k-points) on 4 vCPUs (Intel Xeon).", "Our DFT code, HSE06 single point with band energies (10 atoms, 4×4×4 k-mesh, bands at 4 k-points): 26 s on 16 vCPUs (Intel Xeon).", "Our DFT code, r²SCAN single point with band energies (10 atoms, 6×6×6 k-mesh, bands at 4 k-points): 8 s on 4 vCPUs (Intel Xeon).", "Our DFT code, r²SCAN DFPT Γ-point phonons, permittivity and Born charges with their ground state (10 atoms, 5×5×5 k-mesh, further k-points of its own for the field's response): 18 s on 16 vCPUs (AMD EPYC).", "pydefect, finite-size charge corrections, 8 runs: 1 to 3 s each on 4 vCPUs, summing to 16 s.", "Its runs, timed or not, include those on the perfect crystal, and the semilocal search for the defect's structures."]}}